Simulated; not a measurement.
{"material": "amorphous SiO₂/largely crystalline HfO₂ with an oxide layer of 75% Al and 25% Sr", "family": "dipole layers between amorphous silica and largely crystalline hafnia", "design": {"dopant": "Al", "codopant": "Sr", "share": 25}, "added_cations_1e14_per_cm2": {"Al": 5.44, "Sr": 1.81}, "method": "Learned potentials made this structure. NEP89 quenched the two films, and PET-MAD relaxed them, and then, with every mass set to 25 u, melted the middle of the stack at 5000 K, held it at 3200 K for 4.5 ps, cooled it to 1400 K in 9 ps and then to 100 K, and relaxed it. r²SCAN at 500 eV (PAW, Γ point, dipole correction) then relaxed it for up to 12 steps, towards 0.12 eV/Å. Atoms tagged 0 stayed where the potentials put them, and those tagged 2 moved as one body. The undoped stacks' and crystalline oxides' values were calculated beforehand in the DFT code, with the same PAW files. A threshold shift is the vacuum step of a blank, which is the same stack with a layer of HfO₂, less this stack's.", "check_against_measurements": "This method missed its check: for six elements, differences between mean shifts were 0.32 V off, where 0.25 was allowed and predicting no change gives 0.44. That supports a large change's direction, and not its size. The other quantities are unchecked. Measured with Al alone, in other stacks: +40 mV for each 10¹⁴/cm² (Suarez-Segovia et al., IEEE Electron Device Letters), and +0.12 V for 0.56 nm of its oxide (Zheng et al., IEEE Transactions on Electron Devices, 2022). Measured with Sr alone, in other stacks: the most negative of five caps of unknown dose (Kirsch et al., Applied Physics Letters, 2008), whose shifts were 0.25 to 0.6 V in size (Sivasubramani et al., VLSI Symposium 2007).", "limits": "There is no silicon channel, gate metal or fixed charge, and the layer was put at the interface by hand. The potentials have no explicit long-range electrostatics. PET-MAD's energies favour large dipoles more than r²SCAN's do, so it probably exaggerates differences between layers. The slab's free faces can set its gap. The melt's height is fixed by an assumed volume for each oxide, which the added thickness mostly repeats.", "note": "This is one small glass. Its step scatters from glass to glass by 0.6 to 1.2 V, depending on the layer, so only the mean of many is a prediction. A state's shares are as the DFT code divides it among the atoms, and another division would give other shares.", "zero_of_the_shifts": "The blank only adds HfO₂ to HfO₂, which should shift nothing, yet its vacuum step lies 0.26 ± 0.05 V from that of the stack with no layer, for an unknown cause. So the zero of these shifts is unsure by about that much, and those from the blank were mostly more negative than the measured ones. This layer's mean shift is negative from the blank and positive from the stack with no layer, so the calculation doesn't show which way it moves a threshold.", "threshold_shift_of_all_cells_V": {"mean": -0.218, "standard_error": 0.081, "cells": 128, "mean_from_the_stack_with_no_layer": 0.046}, "r2SCAN": {"vacuum_step_hafnia_less_silica_eV": -0.584, "slab_gap_eV": 4.267, "highest_filled_state_shares": {"Si": 0.01, "O": 0.95, "Hf": 0.02, "Al": 0.02, "Sr": 0.0}, "lowest_empty_state_shares": {"Si": 0.03, "O": 0.44, "Hf": 0.53, "Al": 0.01, "Sr": 0.0}, "threshold_shift_V": -1.391, "largest_force_left_eV_per_angstrom": 0.105, "dopants": {"Al": {"effective_coordination_number": 3.96, "oxygen_bond_angstrom": 1.768, "share_of_its_oxygens_on_Si": 0.64, "share_of_its_oxygens_on_Hf": 0.41}, "Sr": {"effective_coordination_number": 5.88, "oxygen_bond_angstrom": 2.589, "share_of_its_oxygens_on_Si": 0.71, "share_of_its_oxygens_on_Hf": 0.57}}, "Si_O_Si_bridges": 39, "oxygens_on_one_Si": 18, "O_O_bonds": 0}, "structure_from_the_learned_potentials": {"cell_angstrom": [10.5, 10.5, 29.0], "elements": "Si Si O O O Si O Si Si O O Si O O Si O O O O O O Si O O Si Si Si Si O O O Si O O O O Si O Si O O O O O Si O O O Si O O Si O Si O O Si O O O Si O Si O O O O O Si O Si O O O O Hf O Hf O Hf O O Hf O Hf Hf O O Hf O O O Hf O Hf O Hf O O O Hf O Hf O Hf Hf O Hf O O O O O O O O O O O O Hf O O O O Hf Hf O O Hf O O O Hf Hf Hf O Hf O O Hf O O O O O Al Sr O O O O O O Al O Al Sr Al Al O O Al", "tags": "0110110001000111101101101011110110011101111111001001001110100000110001002121111122221222211212122111112211122121112121212212121212222122211122111111111111111111111", "positions_angstrom": [[5.265, 9.789, 6.455], [7.565, 5.774, 9.578], [1.547, 2.358, 12.728], [4.364, 3.748, 6.86], [8.705, 5.226, 10.658], [0.876, 4.322, 16.279], [2.082, 4.79, 7.511], [4.171, 7.804, 8.468], [0.012, 1.104, 7.182], [3.294, 9.431, 14.849], [4.382, 6.175, 8.188], [0.307, 8.926, 6.19], [2.952, 1.602, 7.665], [9.971, 1.48, 14.26], [10.06, 9.114, 11.265], [6.676, 5.121, 15.26], [5.29, 3.552, 13.62], [5.263, 8.869, 7.833], [9.576, 2.813, 11.248], [9.92, 0.372, 11.308], [6.665, 4.502, 8.981], [2.722, 9.354, 10.699], [1.77, 2.91, 9.425], [0.81, 10.486, 6.294], [8.619, 1.517, 10.939], [8.231, 9.89, 6.427], [4.931, 2.852, 12.183], [6.0, 7.44, 11.855], [1.902, 3.116, 16.557], [1.165, 10.084, 13.345], [0.596, 0.721, 8.68], [6.343, 3.627, 14.874], [10.248, 4.073, 15.084], [3.448, 6.298, 5.819], [4.139, 8.991, 5.529], [6.006, 9.024, 11.611], [2.468, 9.146, 13.486], [6.121, 3.233, 11.164], [2.056, 1.378, 8.998], [3.357, 9.518, 12.17], [9.278, 8.434, 10.009], [0.818, 8.158, 15.816], [6.651, 6.75, 10.491], [7.808, 2.966, 14.51], [10.003, 4.256, 10.566], [4.84, 1.282, 12.541], [1.498, 8.148, 5.399], [10.365, 4.466, 8.987], [9.287, 2.717, 15.035], [6.758, 9.815, 5.769], [2.825, 8.132, 7.61], [6.526, 3.016, 9.62], [8.307, 6.558, 8.28], [2.994, 7.885, 6.002], [3.679, 8.271, 9.94], [1.146, 8.894, 10.868], [2.062, 3.798, 12.228], [8.932, 0.849, 6.819], [9.415, 8.59, 12.668], [9.318, 9.075, 5.501], [3.603, 5.219, 7.08], [0.397, 2.699, 7.072], [4.455, 2.186, 7.467], [5.073, 0.924, 6.63], [3.543, 3.478, 11.585], [0.838, 4.617, 11.427], [5.297, 2.321, 8.866], [10.45, 8.149, 7.609], [1.056, 3.74, 8.18], [4.624, 6.655, 12.174], [9.045, 8.014, 8.438], [8.076, 9.159, 7.86], [2.094, 5.736, 23.541], [4.262, 6.231, 14.891], [9.09, 5.736, 23.537], [9.705, 8.14, 17.098], [5.978, 7.257, 18.836], [2.246, 9.173, 16.64], [2.181, 7.554, 13.356], [7.504, 0.324, 19.398], [9.083, 2.927, 23.597], [2.089, 0.486, 23.547], [0.341, 1.778, 23.175], [0.345, 0.524, 21.591], [8.843, 3.223, 18.35], [9.097, 9.615, 22.077], [9.095, 0.487, 23.549], [0.34, 3.25, 21.789], [3.842, 7.026, 23.173], [3.939, 4.724, 17.531], [6.309, 8.025, 15.808], [5.592, 8.176, 23.6], [7.252, 5.952, 19.466], [5.588, 0.485, 23.533], [8.019, 8.789, 14.378], [7.35, 0.519, 21.591], [2.093, 4.363, 22.07], [9.086, 4.533, 19.928], [0.858, 7.397, 18.314], [1.619, 0.519, 15.969], [5.662, 3.619, 18.043], [5.569, 10.132, 19.871], [9.088, 4.361, 22.071], [7.328, 5.772, 21.591], [0.214, 5.932, 19.384], [3.71, 0.464, 19.45], [1.834, 4.633, 19.826], [5.585, 4.366, 22.074], [2.094, 2.928, 23.598], [8.937, 6.888, 18.72], [2.092, 8.178, 23.599], [9.377, 1.64, 19.384], [2.137, 9.744, 19.937], [9.442, 2.11, 16.57], [7.347, 8.496, 21.788], [7.059, 2.136, 18.528], [5.587, 5.734, 23.552], [9.122, 9.691, 20.0], [3.83, 0.517, 21.586], [0.075, 4.463, 17.742], [5.593, 9.607, 22.07], [5.585, 2.926, 23.598], [2.366, 4.879, 13.376], [3.843, 8.492, 21.78], [7.322, 9.632, 17.859], [3.837, 1.776, 23.167], [2.534, 3.397, 18.473], [3.839, 3.24, 21.772], [5.808, 4.503, 19.881], [7.341, 7.025, 23.175], [0.345, 8.496, 21.778], [0.347, 5.773, 21.586], [7.335, 3.246, 21.778], [0.353, 0.244, 19.521], [0.345, 7.03, 23.169], [2.094, 9.614, 22.072], [3.846, 5.769, 21.589], [5.563, 8.65, 17.547], [4.24, 2.353, 18.812], [3.648, 7.662, 17.094], [7.338, 1.78, 23.169], [9.097, 8.176, 23.601], [3.999, 10.143, 17.634], [7.435, 4.632, 17.85], [7.507, 0.944, 11.866], [0.17, 9.989, 17.67], [6.13, 0.037, 12.485], [0.134, 6.519, 14.015], [6.838, 7.199, 13.301], [9.15, 9.791, 15.69], [7.873, 2.053, 9.56], [1.717, 5.644, 15.986], [8.861, 7.234, 15.537], [6.658, 10.133, 14.086], [3.396, 6.056, 16.458], [5.614, 2.83, 16.083], [10.372, 0.492, 16.086], [3.638, 1.465, 15.038], [6.006, 6.622, 14.807], [3.408, 6.287, 13.338], [1.83, 1.646, 19.133], [2.764, 0.348, 10.014], [0.435, 1.049, 12.846]]}, "structure_after_r2SCAN": {"cell_angstrom": [10.5, 10.5, 29.0], "elements": "Si Si O O O Si O Si Si O O Si O O Si O O O O O O Si O O Si Si Si Si O O O Si O O O O Si O Si O O O O O Si O O O Si O O Si O Si O O Si O O O Si O Si O O O O O Si O Si O O O O Hf O Hf O Hf O O Hf O Hf Hf O O Hf O O O Hf O Hf O Hf O O O Hf O Hf O Hf Hf O Hf O O O O O O O O O O O O Hf O O O O Hf Hf O O Hf O O O Hf Hf Hf O Hf O O Hf O O O O O Al Sr O O O O O O Al O Al Sr Al Al O O Al", "tags": "0110110001000111101101101011110110011101111111001001001110100000110001002121111122221222211212122111112211122121112121212212121212222122211122111111111111111111111", "positions_angstrom": [[5.265, 9.789, 6.455], [7.56, 5.779, 9.565], [1.598, 2.403, 12.611], [4.364, 3.748, 6.86], [8.7, 5.251, 10.652], [0.936, 4.437, 16.123], [2.082, 4.79, 7.511], [4.171, 7.804, 8.468], [0.012, 1.104, 7.182], [3.288, 9.476, 14.81], [4.382, 6.175, 8.188], [0.307, 8.926, 6.19], [2.952, 1.602, 7.665], [10.001, 1.583, 14.138], [10.08, 9.162, 11.221], [6.687, 5.216, 15.148], [5.289, 3.619, 13.543], [5.263, 8.869, 7.833], [9.577, 2.844, 11.235], [9.95, 0.412, 11.238], [6.665, 4.502, 8.981], [2.734, 9.37, 10.686], [1.771, 2.911, 9.421], [0.81, 10.486, 6.294], [8.642, 1.539, 10.894], [8.231, 9.89, 6.427], [4.938, 2.908, 12.116], [5.999, 7.501, 11.781], [1.969, 3.24, 16.395], [1.165, 10.126, 13.266], [0.596, 0.721, 8.68], [6.378, 3.717, 14.76], [10.297, 4.182, 14.935], [3.448, 6.298, 5.819], [4.139, 8.991, 5.529], [6.005, 9.079, 11.509], [2.47, 9.195, 13.454], [6.174, 3.245, 11.139], [2.056, 1.378, 8.998], [3.378, 9.557, 12.146], [9.291, 8.447, 9.993], [0.837, 8.286, 15.685], [6.646, 6.786, 10.43], [7.851, 3.092, 14.351], [10.003, 4.291, 10.564], [4.837, 1.338, 12.452], [1.498, 8.148, 5.399], [10.365, 4.466, 8.987], [9.323, 2.834, 14.896], [6.758, 9.815, 5.769], [2.825, 8.132, 7.61], [6.545, 3.013, 9.596], [8.307, 6.558, 8.28], [2.994, 7.885, 6.002], [3.676, 8.275, 9.929], [1.158, 8.911, 10.821], [2.103, 3.854, 12.156], [8.932, 0.849, 6.819], [9.417, 8.659, 12.616], [9.318, 9.075, 5.501], [3.603, 5.219, 7.08], [0.397, 2.699, 7.072], [4.455, 2.186, 7.467], [5.073, 0.924, 6.63], [3.578, 3.555, 11.481], [0.845, 4.668, 11.397], [5.297, 2.321, 8.866], [10.45, 8.149, 7.609], [1.056, 3.74, 8.18], [4.632, 6.704, 12.093], [9.045, 8.014, 8.438], [8.076, 9.159, 7.86], [2.149, 5.933, 23.371], [4.291, 6.357, 14.805], [9.145, 5.933, 23.368], [9.719, 8.283, 16.971], [6.048, 7.436, 18.695], [2.221, 9.271, 16.624], [2.19, 7.605, 13.28], [7.55, 0.494, 19.231], [9.138, 3.123, 23.427], [2.144, 0.682, 23.377], [0.396, 1.974, 23.005], [0.4, 0.721, 21.422], [8.897, 3.394, 18.205], [9.151, 9.812, 21.908], [9.15, 0.684, 23.379], [0.395, 3.447, 21.619], [3.897, 7.222, 23.004], [3.994, 4.876, 17.389], [6.335, 8.133, 15.703], [5.646, 8.372, 23.431], [7.316, 6.123, 19.308], [5.642, 0.682, 23.364], [7.995, 8.903, 14.302], [7.404, 0.715, 21.421], [2.148, 4.56, 21.9], [9.152, 4.717, 19.764], [0.933, 7.572, 18.166], [1.642, 0.622, 15.858], [5.72, 3.78, 17.912], [5.614, 10.293, 19.696], [9.142, 4.558, 21.902], [7.383, 5.969, 21.421], [0.29, 6.1, 19.23], [3.761, 0.646, 19.286], [1.896, 4.806, 19.666], [5.64, 4.562, 21.904], [2.149, 3.125, 23.428], [9.008, 7.052, 18.575], [2.147, 8.375, 23.43], [9.429, 1.822, 19.234], [2.188, 9.923, 19.752], [9.469, 2.245, 16.432], [7.401, 8.693, 21.619], [7.114, 2.311, 18.398], [5.642, 5.93, 23.382], [9.17, 9.872, 19.834], [3.885, 0.713, 21.416], [0.136, 4.6, 17.58], [5.648, 9.804, 21.9], [5.639, 3.123, 23.428], [2.421, 4.922, 13.307], [3.898, 8.689, 21.611], [7.355, 9.807, 17.691], [3.892, 1.973, 22.997], [2.585, 3.565, 18.317], [3.894, 3.437, 21.603], [5.865, 4.686, 19.726], [7.396, 7.222, 23.006], [0.4, 8.693, 21.609], [0.401, 5.97, 21.416], [7.389, 3.443, 21.609], [0.4, 0.436, 19.364], [0.4, 7.226, 22.999], [2.148, 9.811, 21.902], [3.901, 5.966, 21.42], [5.592, 8.823, 17.421], [4.289, 2.53, 18.683], [3.678, 7.801, 17.028], [7.392, 1.976, 23.0], [9.152, 8.372, 23.431], [4.043, 10.34, 17.455], [7.488, 4.803, 17.7], [7.53, 0.935, 11.796], [0.186, 10.125, 17.536], [6.111, 0.086, 12.396], [0.121, 6.64, 13.918], [6.852, 7.286, 13.21], [9.164, 9.925, 15.551], [7.907, 2.077, 9.509], [1.752, 5.779, 15.853], [8.861, 7.353, 15.44], [6.61, 10.225, 14.012], [3.417, 6.212, 16.356], [5.702, 2.908, 15.985], [10.399, 0.618, 15.941], [3.768, 1.455, 15.052], [6.03, 6.724, 14.715], [3.424, 6.352, 13.266], [1.881, 1.818, 18.966], [2.782, 0.357, 9.998], [0.489, 1.107, 12.765]]}, "run_times": ["melt and quench of 2 cells with the learned potential PET-MAD, 64 runs (163 atoms): 3,071 to 5,896 s each on 4 vCPUs (AMD EPYC, Intel Xeon).", "r²SCAN relaxation, 128 runs (163 atoms): 116 to 960 s each on 16 vCPUs (AMD EPYC, Intel Xeon).", "HSE06 single point, 4 runs (163 atoms): 497 to 855 s each on 16 vCPUs (AMD EPYC, Intel Xeon)."]}